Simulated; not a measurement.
{"series": "Permittivity and gap: rutile TiO₂ with n times 1 Ta for Ti and 1 N for O, in the lowest arrangement found, stress-free", "what_changes": "the share", "about": "These values are gathered from the members' own records, and the series may have further members that aren't given here. A pair of members is compared in the methods that have both. The methods disagree on it if two put it in opposite orders, each by more than any stated margin, and it's otherwise too close to tell if one is within that margin. Signs are counted likewise. A percentage is null where the mean size is within the margin. Agreement between methods doesn't show that they're right.", "quantities": [{"quantity": "1000 over the mean static permittivity", "methods_and_checks": [{"for": ["n = 0"], "about": "DFT in VASP at 0 K, in small ordered cells, from structures that the learned potential PET-MAD proposed. Each functional has its own relaxations. A ferroelectric cell's permittivity is that of one frozen domain. So a dopant or strain that makes it more polar can lower it here, and yet raise it at room temperature, by bringing the Curie point nearer. No such permittivity has a check against measurements. Of the checks against measurements that bear on such cells, r²SCAN+rVV10 passed 1 and missed 2, as the members' records say. Undoped rutile TiO₂ is much too soft here. Its permittivity in r²SCAN+rVV10 is about 270 along a and 440 along c, against a measured 90 and 167 at room temperature, and 115 and 251 at 4 K (Samara and Peercy). So it probably turns polar too readily with strain or dopants. In PBEsol even the stress-free crystal distorts, by its vibration at (½, ½, ¼), which the real one doesn't."}, {"for": ["n = 1 in 16 formula units, Ti₁₅TaO₃₁N", "n = 1 in 8 formula units, Ti₇TaO₁₅N", "n = 2 in 8 formula units, Ti₆Ta₂O₁₄N₂"], "about": "DFT in VASP at 0 K, in small ordered cells, from structures that the learned potential PET-MAD proposed. Each functional has its own relaxations. A ferroelectric cell's permittivity is that of one frozen domain. So a dopant or strain that makes it more polar can lower it here, and yet raise it at room temperature, by bringing the Curie point nearer. No such permittivity has a check against measurements. Of the checks against measurements that bear on such cells, r²SCAN+rVV10 passed 1 and missed 3, as the members' records say. It missed the check of changes with doping and alloying. A doped cell is one arrangement in one shape of cell, either of which can decide the sign of a change. Undoped rutile TiO₂ is much too soft here. Its permittivity in r²SCAN+rVV10 is about 270 along a and 440 along c, against a measured 90 and 167 at room temperature, and 115 and 251 at 4 K (Samara and Peercy). So it probably turns polar too readily with strain or dopants. In PBEsol even the stress-free crystal distorts, by its vibration at (½, ½, ¼), which the real one doesn't."}], "members": [{"member": "n = 0", "note": "Its own record lists a doubt.", "r²SCAN+rVV10": 3.1, "PBEsol": 2.1, "LDA": 4.1}, {"member": "n = 1 in 16 formula units, Ti₁₅TaO₃₁N", "note": "By formal charges, its ions' shifts give a polarisation in µC/cm² of 4.3 in r²SCAN+rVV10, 6.6 in PBEsol and 2.4 in the LDA. Its own record lists a doubt.", "r²SCAN+rVV10": 3.5, "PBEsol": 2.2, "LDA": 4.0}, {"member": "n = 1 in 8 formula units, Ti₇TaO₁₅N", "note": "By formal charges, its ions' shifts give a polarisation in µC/cm² of 3.3 in r²SCAN+rVV10, 4.4 in PBEsol and 2.2 in the LDA. Its own record lists a doubt.", "r²SCAN+rVV10": 6.7, "PBEsol": 5.2, "LDA": 7.4}, {"member": "n = 2 in 8 formula units, Ti₆Ta₂O₁₄N₂", "note": "As the cell repeats, its added Ta atoms form endless rows of sites under 4.7 Å apart. By formal charges, its ions' shifts give a polarisation in µC/cm² of 8.8 in r²SCAN+rVV10, 10.7 in PBEsol and 8 in the LDA. Its own record lists a doubt.", "r²SCAN+rVV10": 6.7, "PBEsol": 6.0, "LDA": 7.3}], "agreement": {"margin": 0.3, "all methods": {"on_each_member's_sign": {"agree": 4, "disagree": 0}, "on_each_pair's_order": {"agree": 4, "disagree": 0, "too_close_to_tell": 2}}, "PBEsol against r²SCAN+rVV10": {"on_each_member's_sign": {"agree": 4, "disagree": 0}, "on_each_pair's_order": {"agree": 4, "disagree": 0, "too_close_to_tell": 2}, "mean_difference": -1.12, "mean_absolute_difference_as_percent_of_the_mean_size": 22.5, "mean_absolute_difference_in_changes_between_members_as_percent_of_their_mean_size": 19.3}, "LDA against r²SCAN+rVV10": {"on_each_member's_sign": {"agree": 4, "disagree": 0}, "on_each_pair's_order": {"agree": 4, "disagree": 0, "too_close_to_tell": 2}, "mean_difference": 0.7, "mean_absolute_difference_as_percent_of_the_mean_size": 14.0, "mean_absolute_difference_in_changes_between_members_as_percent_of_their_mean_size": 11.4}}}, {"quantity": "the permittivity between fields of ±1 MV/cm along the most polarisable axis", "methods_and_checks": [{"for": ["n = 0"], "about": "DFT in VASP at 0 K, in small ordered cells, from structures that the learned potential PET-MAD proposed. Each functional has its own relaxations. Of the checks against measurements that bear on such cells, r²SCAN+rVV10 passed none and missed 1, as the members' records say."}, {"for": ["n = 1 in 16 formula units, Ti₁₅TaO₃₁N", "n = 1 in 8 formula units, Ti₇TaO₁₅N", "n = 2 in 8 formula units, Ti₆Ta₂O₁₄N₂"], "about": "DFT in VASP at 0 K, in small ordered cells, from structures that the learned potential PET-MAD proposed. Each functional has its own relaxations. Of the checks against measurements that bear on such cells, r²SCAN+rVV10 passed none and missed 1, as the members' records say. A doped cell is one arrangement in one shape of cell, either of which can decide the sign of a change."}], "members": [{"member": "n = 0", "note": "Its own record lists a doubt.", "r²SCAN+rVV10": 304.0, "PBEsol": 415.0, "LDA": 272.0}, {"member": "n = 1 in 16 formula units, Ti₁₅TaO₃₁N", "note": "Its own record lists a doubt.", "r²SCAN+rVV10": 264.0, "PBEsol": 349.0, "LDA": 240.0}, {"member": "n = 1 in 8 formula units, Ti₇TaO₁₅N", "note": "Its own record lists a doubt.", "r²SCAN+rVV10": 161.0, "PBEsol": 202.0, "LDA": 149.0}, {"member": "n = 2 in 8 formula units, Ti₆Ta₂O₁₄N₂", "note": "As the cell repeats, its added Ta atoms form endless rows of sites under 4.7 Å apart. Its own record lists a doubt.", "r²SCAN+rVV10": 145.0, "PBEsol": 169.0, "LDA": 132.0}], "agreement": {"margin": 8.2, "all methods": {"on_each_member's_sign": {"agree": 4, "disagree": 0}, "on_each_pair's_order": {"agree": 6, "disagree": 0}}, "PBEsol against r²SCAN+rVV10": {"on_each_member's_sign": {"agree": 4, "disagree": 0}, "on_each_pair's_order": {"agree": 6, "disagree": 0}, "mean_difference": 65.2, "mean_absolute_difference_as_percent_of_the_mean_size": 29.9, "mean_absolute_difference_in_changes_between_members_as_percent_of_their_mean_size": 52.6}, "LDA against r²SCAN+rVV10": {"on_each_member's_sign": {"agree": 4, "disagree": 0}, "on_each_pair's_order": {"agree": 6, "disagree": 0}, "mean_difference": -20.2, "mean_absolute_difference_as_percent_of_the_mean_size": 9.3, "mean_absolute_difference_in_changes_between_members_as_percent_of_their_mean_size": 12.2}}}, {"quantity": "the gap, in eV", "methods_and_checks": [{"for": ["n = 0"], "about": "DFT in VASP at 0 K, in small ordered cells, from structures that the learned potential PET-MAD proposed. Each functional has its own relaxations, but for the hybrids and any G₀W₀, which are on the r²SCAN+rVV10 structures. Of the checks against measurements that bear on such cells, HSE06 passed 1 and missed none, as the members' records say."}, {"for": ["n = 1 in 16 formula units, Ti₁₅TaO₃₁N", "n = 1 in 8 formula units, Ti₇TaO₁₅N", "n = 2 in 8 formula units, Ti₆Ta₂O₁₄N₂"], "about": "DFT in VASP at 0 K, in small ordered cells, from structures that the learned potential PET-MAD proposed. Each functional has its own relaxations, but for the hybrids and any G₀W₀, which are on the r²SCAN+rVV10 structures. Of the checks against measurements that bear on such cells, HSE06 passed 1 and missed none, as the members' records say. A doped cell is one arrangement in one shape of cell, either of which can decide the sign of a change."}], "members": [{"member": "n = 0", "note": "Its own record lists a doubt.", "r²SCAN+rVV10": 2.21, "PBEsol": 1.87, "LDA": 1.84, "HSE06": 3.4, "dielectric-dependent hybrid": 3.0, "G₀W₀": 3.56}, {"member": "n = 1 in 16 formula units, Ti₁₅TaO₃₁N", "note": "Its own record lists a doubt.", "r²SCAN+rVV10": 2.06, "PBEsol": 1.79, "LDA": 1.7, "HSE06": 3.13, "dielectric-dependent hybrid": 2.83}, {"member": "n = 1 in 8 formula units, Ti₇TaO₁₅N", "note": "Its own record lists a doubt.", "r²SCAN+rVV10": 2.1, "PBEsol": 1.79, "LDA": 1.75, "HSE06": 3.19, "dielectric-dependent hybrid": 2.88}, {"member": "n = 2 in 8 formula units, Ti₆Ta₂O₁₄N₂", "note": "As the cell repeats, its added Ta atoms form endless rows of sites under 4.7 Å apart. Its own record lists a doubt.", "r²SCAN+rVV10": 2.05, "PBEsol": 1.74, "LDA": 1.69, "HSE06": 3.07, "dielectric-dependent hybrid": 2.76}], "agreement": {"margin": 0.02, "all methods": {"on_each_member's_sign": {"agree": 4, "disagree": 0}, "on_each_pair's_order": {"agree": 4, "disagree": 0, "too_close_to_tell": 2}}, "PBEsol against r²SCAN+rVV10": {"on_each_member's_sign": {"agree": 4, "disagree": 0}, "on_each_pair's_order": {"agree": 4, "disagree": 0, "too_close_to_tell": 2}, "mean_difference": -0.307, "mean_absolute_difference_as_percent_of_the_mean_size": 14.6, "mean_absolute_difference_in_changes_between_members_as_percent_of_their_mean_size": 40.4}, "LDA against r²SCAN+rVV10": {"on_each_member's_sign": {"agree": 4, "disagree": 0}, "on_each_pair's_order": {"agree": 5, "disagree": 0, "too_close_to_tell": 1}, "mean_difference": -0.36, "mean_absolute_difference_as_percent_of_the_mean_size": 17.1, "mean_absolute_difference_in_changes_between_members_as_percent_of_their_mean_size": 11.5}, "HSE06 against r²SCAN+rVV10": {"on_each_member's_sign": {"agree": 4, "disagree": 0}, "on_each_pair's_order": {"agree": 5, "disagree": 0, "too_close_to_tell": 1}, "mean_difference": 1.09, "mean_absolute_difference_as_percent_of_the_mean_size": 51.9, "mean_absolute_difference_in_changes_between_members_as_percent_of_their_mean_size": 101.9}, "dielectric-dependent hybrid against r²SCAN+rVV10": {"on_each_member's_sign": {"agree": 4, "disagree": 0}, "on_each_pair's_order": {"agree": 5, "disagree": 0, "too_close_to_tell": 1}, "mean_difference": 0.762, "mean_absolute_difference_as_percent_of_the_mean_size": 36.2, "mean_absolute_difference_in_changes_between_members_as_percent_of_their_mean_size": 48.1}}}]}